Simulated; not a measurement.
{"formula": "Ca20Ge9Si3O44", "space_group": "P1", "property": "orbital make-up of the electronic states", "method": {"name": "r²SCAN, with Löwdin's projections of the states", "program": "our DFT code", "known_error": "In our tests on 61 crystals, our DFT code and VASP agreed within 0.05 eV on a centre and 1 point on a share nine times in ten, but another choice of orbitals often changes a share by 10 to 60% of itself, and typically moves a centre by 0.1 eV, or by 0.3 for an early metal's d and 0.7 for a metal's p."}, "notes": ["Our DFT code projects the states on free atoms' orbitals, made orthogonal by Löwdin's method, and our own script averages over energy, so counts and shares are approximate.", "A shell's centre is the mean energy of the middle 80% of its filled states, over all its element's atoms, and its marks are the means around their 10% and 90% points. Its count includes its share of the bonds, so a formally empty shell has one too.", "What a shell has below the lowest energy that is counted, as in the 2s bands of N, O and F, is left out, so its count can be short.", "Energies are from the valence-band top, and states are counted down to −12 eV, or −17 for Ge 4s. A shell may have gaps between its marks, so its centre is a mean and needn't be a level. Weight in a distant band can pull a mark far out, and the centre too.", "The shares of the highest filled and the lowest empty state are means over any states that are degenerate with them. Those within 0.3 eV can differ, since a flatter band nearby can outweigh that state.", "The empty d shell of Ca is projected on for the shares, and not for the counts.", "The d shell of Ca is wide enough to take in part of the neighbours' states, so its weight in the filled states can be too high.", "The remaining notes are on the crystal's structure and ground state.", "The gap in r²SCAN is typically 20 to 30% too narrow, by our tests."], "caution": "Some of these results are doubtful; see the notes after them.", "values": {"filled_shells": {"Ge 4s": {"electrons_per_atom": 0.5, "centre_eV": -6.3, "lower_mark_eV": -7.4, "upper_mark_eV": -5.3}, "Ge 4p": {"electrons_per_atom": 1.0, "centre_eV": -3.41, "lower_mark_eV": -4.6, "upper_mark_eV": -2.3}, "Si 3p": {"electrons_per_atom": 0.9, "centre_eV": -3.81, "lower_mark_eV": -5.2, "upper_mark_eV": -2.1}, "O 2p": {"electrons_per_atom": 5.2, "centre_eV": -1.9, "lower_mark_eV": -4.5, "upper_mark_eV": -0.5}}, "shares_within_0.3_eV_of_the_valence_band_top_percent": {"O 2p": 95, "Ca 3d": 3, "the rest": 2}, "shares_within_0.3_eV_of_the_conduction_band_bottom_percent": {"O 2p": 11, "Ge 4s": 10, "Ca 3d": 6, "Ge 4p": 2, "the rest": 69}, "shares_of_the_highest_filled_state_percent": {"O 2p": 96, "Ca 3d": 2, "the rest": 2}, "shares_of_the_lowest_empty_state_percent": {"Ge 4s": 10, "O 2p": 9, "Ca 3d": 5, "Ge 4p": 2, "the rest": 74}}, "structure": {"cell": {"a": 6.932, "b": 12.5, "c": 13.377, "alpha": 115.28, "beta": 101.32, "gamma": 91.67}, "sites": [["Ca", "1a", 0, 0, 0], ["Ca", "1a", -0.0005, 0.499, 0.5002], ["Ca", "1a", 0.0265, 0.2526, 0.7667], ["Ca", "1a", 0.0336, 0.7541, 0.2684], ["Ca", "1a", 0.1779, 0.6821, 0.917], ["Ca", "1a", 0.1785, 0.1825, 0.4201], ["Ca", "1a", 0.2498, 0.0124, 0.7868], ["Ca", "1a", 0.2536, 0.5117, 0.2864], ["Ca", "1a", 0.4001, 0.4372, 0.9352], ["Ca", "1a", 0.3985, 0.9418, 0.4411], ["Ca", "1a", 0.429, 0.1952, 0.2057], ["Ca", "1a", 0.4279, 0.6945, 0.7054], ["Ca", "1a", 0.6422, 0.1985, 0.9504], ["Ca", "1a", 0.641, 0.6974, 0.4524], ["Ca", "1a", 0.7149, 0.2404, 0.4941], ["Ca", "1a", 0.7174, 0.7414, 0.9932], ["Ca", "1a", 0.714, 0.9541, 0.7128], ["Ca", "1a", 0.7183, 0.4518, 0.2132], ["Ca", "1a", 0.7848, 0.4953, 0.7565], ["Ca", "1a", 0.7859, -0.0027, 0.2559], ["Ge", "1a", 0.1667, 0.2719, 1.0068], ["Ge", "1a", 0.1658, 0.7721, 0.5081], ["Ge", "1a", 0.2572, 0.926, 0.1995], ["Ge", "1a", 0.2594, 0.4216, 0.6979], ["Ge", "1a", 0.5111, 0.4465, 0.4698], ["Ge", "1a", 0.5108, 0.9479, 0.969], ["Ge", "1a", 0.5188, 0.7058, 0.1755], ["Ge", "1a", 0.9177, 0.7468, 0.7369], ["Ge", "1a", 0.9196, 0.2464, 0.2371], ["Si", "1a", 0.5192, 0.2079, 0.6751], ["Si", "1a", 0.9088, 0.4862, 0.031], ["Si", "1a", 0.9066, 0.9854, 0.5306], ["O", "1a", 0.0058, 0.4003, 0.3043], ["O", "1a", 0.0028, 0.9008, 0.8042], ["O", "1a", 0.0702, 0.3933, 0.9745], ["O", "1a", 0.0693, 0.8932, 0.4747], ["O", "1a", 0.0913, 0.6491, 0.6918], ["O", "1a", 0.0922, 0.1482, 0.1914], ["O", "1a", 0.1101, 0.3521, 0.5631], ["O", "1a", 0.1113, 0.8533, 0.0636], ["O", "1a", 0.1209, 0.9677, 0.3056], ["O", "1a", 0.1201, 0.4611, 0.8024], ["O", "1a", 0.3058, 0.2316, 0.9018], ["O", "1a", 0.3054, 0.7314, 0.4034], ["O", "1a", 0.316, 0.3403, 0.1417], ["O", "1a", 0.3163, 0.8421, 0.6427], ["O", "1a", 0.3371, 0.0459, 0.0137], ["O", "1a", 0.3378, 0.545, 0.514], ["O", "1a", 0.3482, 0.8059, 0.2362], ["O", "1a", 0.3567, 0.3003, 0.7307], ["O", "1a", 0.426, 0.2926, 0.4023], ["O", "1a", 0.4264, 0.7939, 0.9013], ["O", "1a", 0.4309, 0.6363, 0.028], ["O", "1a", 0.4338, 0.1411, 0.5376], ["O", "1a", 0.4631, 0.031, 0.2506], ["O", "1a", 0.4615, 0.5297, 0.7511], ["O", "1a", 0.5487, 0.1208, 0.7361], ["O", "1a", 0.5461, 0.6136, 0.2419], ["O", "1a", 0.5887, 0.4861, 0.37], ["O", "1a", 0.5856, 0.9891, 0.8692], ["O", "1a", 0.7006, 0.9034, 0.5103], ["O", "1a", 0.7025, 0.4048, 0.0115], ["O", "1a", 0.7041, 0.2411, 0.1394], ["O", "1a", 0.7013, 0.7421, 0.6405], ["O", "1a", 0.7264, 0.4522, 0.5677], ["O", "1a", 0.7265, 0.9534, 0.0663], ["O", "1a", 0.7256, 0.2895, 0.6959], ["O", "1a", 0.7391, 0.7925, 0.1954], ["O", "1a", 0.844, 0.2067, 0.3374], ["O", "1a", 0.8431, 0.7054, 0.8365], ["O", "1a", 0.8758, 0.0727, 0.4699], ["O", "1a", 0.8776, 0.5725, 0.9692], ["O", "1a", 0.9645, 0.1635, 0.9523], ["O", "1a", 0.9639, 0.6641, 0.4555], ["O", "1a", 0.9928, 0.0527, 0.6683], ["O", "1a", 0.9959, 0.5538, 0.1687]], "relaxed_in": "r²SCAN", "starting_structure": "a calculated one from the Materials Project"}, "ground_state": {"method": "r²SCAN", "program": "our DFT code", "energy_above_hull_meV_per_atom": 12, "magnetic_order": "none"}, "notes_on_the_results": {"notes": ["The rest of the states lies in shells that aren't named, such as most elements' outer s, or in no orbital, as between the atoms. At the conduction-band bottom it is so large that the named shells are a poor description. Most metals' empty p shells aren't projected on, so their neighbours' counts and shares take in part of that weight."]}, "run_times": {"this_property": ["Our DFT code, r²SCAN single point with density of states, 2 runs (76 atoms, 36 k-points, 225-point k-mesh for the density of states): 26 to 34 min each on 16 vCPUs (Intel Xeon).", "Of these, the runs added for the analysis of the shells (methods run: r²SCAN) used 7.1 vCPU-hours.", "Of these, the runs added for the analysis of the band edges (methods run: r²SCAN) used 9.0 vCPU-hours.", "A calculation may also rest on runs that weren't added for it."]}}